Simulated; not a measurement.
{"formula": "Sr4AgAuN", "space_group": "Cmcm", "property": "Mössbauer parameters", "of": {"nucleus": "197Au"}, "method": {"name": "r²SCAN", "program": "dft", "known_error": "Those of linear gold(I) were 11 to 38% too small, and those of square-planar gold(III) up to 1.9 mm/s off, most of all where the measured one is near zero."}, "notes": ["Spin–orbit coupling is left out, which can move the gradients at and beside Au. In our tests it moved some heavy elements' by next to nothing, and Bi's in Bi₂Se₃ by over half.", "The line was fitted to shifts from −1.47 to +2.45 mm/s, so one outside that range may be further off."], "structure": {"cell": {"a": 7.275, "b": 15.979, "c": 7.244}, "sites": [["Sr", "4c", 0, 0.0834, 0.25], ["Sr", "4c", 0, 0.413, 0.25], ["Sr", "8d", 0.25, 0.25, 0], ["Ag", "4c", 0, 0.6127, 0.25], ["Au", "4c", 0, 0.8825, 0.25], ["N", "4c", 0, 0.2499, 0.25]], "relaxed_in": "r²SCAN", "starting_structure": "a calculated one from the Alexandria database"}, "values": {"sites": {"Au": {"isomer_shift_mm_per_s": null, "quadrupole_splitting_mm_per_s": 0.77, "Vzz_1e21_V_per_m2": 7.15, "asymmetry": 0.22, "Vzz_axis": "along b (towards a neighbouring Sr)"}}}, "ground_state": {"method": "r²SCAN", "program": "dft", "energy_above_hull_meV_per_atom": 79, "magnetic_order": "none"}, "notes_on_the_results": {"notes": ["The parameters are for atoms at rest. Velocities are for the γ ray of 77.3 keV. The splitting has the sign of eQVzz, for the ground level's tabulated quadrupole moment Q of +547 mb (Stone, IAEA, INDC(NDS)-0833, 2021).", "At Au the isomer shift comes out as +7.00 mm/s.", "At Au, a coarser mesh of k-points changes the quadrupole splitting by 0.14 mm/s.", "By Löwdin's projections in the DFT code, Au's d orbitals hold 9.74 electrons, and dxy + dx²−y² − (dxz + dyz)/2 − dz² is +0.01, with z along the axis of Vzz. These counts move charge from anions to cations, so they compare only between sites with like neighbours, and to about 0.03 electron. A positive imbalance makes Vzz more positive, but uneven p orbitals, which aren't counted, often outweigh it.", "The isomer shift is against a source in Pt, from the density at the nucleus by a straight line that is fitted to the measured shifts of 12 sites. It misses those by nearly a fifth of their range, so the shift isn't given as a value."]}, "run_times": {"this_property": ["r²SCAN single point with electric field gradients (14 atoms, 504 k-points): 2.2 min on 4 vCPUs (Intel Xeon).", "r²SCAN single point with electric field gradients on a coarser k-mesh as a check (14 atoms, 200 k-points): 1.8 min on 4 vCPUs (Intel Xeon).", "r²SCAN single point (14 atoms, 200 k-points): 17 s on 16 vCPUs (AMD EPYC).", "Together these used 20 vCPU-minutes."]}}